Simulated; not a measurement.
{"formula": "NaLaCu2As2", "space_group": "P-3m1", "property": "relaxed structure and formation energy", "method": {"name": "r²SCAN", "program": "dft", "known_error": "On compounds other than oxides and halides in our tests, it missed measured formation enthalpies by 0.06 eV per atom and volumes by 1.6% on average. Its competing phases and elements may have used any of our builds. Put on one zero, their energies agreed within 0.13 meV per atom in nine of ten, but about one magnetic run in fifty ended in another state."}, "notes": ["A learned potential took the relaxation's first steps, and DFT finished it. No distortion of lower symmetry was looked for, except any that an order of spins or orbitals brings, so the crystal may be unstable against one.", "The hull is built from a list of measured and predicted phases of these elements, in the same method. Most of those were relaxed by a learned potential and then loosely by DFT, which in a few left the potential's cell as it was.", "In our tests the cohesive energies of 22 transition metals missed by 0.4 eV per atom on average, and a compound carries its elements' errors in proportion.", "The states at the Fermi level are averaged over about 0.1 eV.", "Our list of phases has no other structure of this formula, so none was compared."], "structure": {"cell": {"a": 4.199, "c": 8.075}, "sites": [["Na", "1a", 0, 0, 0], ["La", "1b", 0, 0, 0.5], ["Cu", "2d", "1/3", "2/3", 0.2402], ["As", "2d", "1/3", "2/3", 0.7438]], "relaxed_in": "r²SCAN", "before_relaxation": {"source": "a calculated one, made by putting other elements into a structure from the Materials Project or the Crystallography Open Database and relaxing it with the learned potential PET-OMat", "space_group": "P-3m1", "cell": {"a": 4.229, "c": 8.095}, "sites": [["Na", "1a", 0, 0, 0], ["La", "1b", 0, 0, 0.5], ["Cu", "2d", "1/3", "2/3", 0.2434], ["As", "2d", "1/3", "2/3", 0.7413]]}}, "values": {"formation_energy_eV_per_atom": -0.798, "energy_above_hull_meV_per_atom": 1, "cohesive_energy_eV_per_atom": 3.89, "band_gap_eV": 0.0, "states_at_fermi_level_per_eV_per_atom": 0.1, "unenhanced_sommerfeld_coefficient_mJ_per_K2_per_mol_of_atoms": 0.23, "density_g_per_cm3": 5.91, "volume_Å3_per_atom": 20.55, "magnetic_order": "none", "dimensions_of_bonding": 3, "is_polar": false, "nearest_neighbours_Å": {"Cu–As": 2.43, "Na–Cu": 3.1, "La–As": 3.12}, "neighbours": {"Na": "6 Cu at 3.10 Å and 6 As at 3.19 Å [NaAs₆ octahedron, angles 82 to 98°]", "La": "6 As at 3.12 Å and 6 Cu at 3.21 Å [LaAs₆ octahedron, angles 84 to 96°]", "Cu": "3 As at 2.43 Å, 3 Na at 3.10 Å and 3 La at 3.21 Å [CuAs₃ trigonal plane]", "As": "3 Cu at 2.43 Å, 3 La at 3.12 Å and 3 Na at 3.19 Å"}, "lowest_mixture_of_other_formulas": [{"formula": "Na3Cu3As2", "space_group": "R-3m", "share_of_atoms": 0.444, "formation_energy_eV_per_atom": -0.379, "structure_is_by_analogy": true}, {"formula": "LaCu2As2", "space_group": "Pnma", "share_of_atoms": 0.278, "formation_energy_eV_per_atom": -0.802, "structure_is_by_analogy": true}, {"formula": "LaAs", "space_group": "Fm-3m", "share_of_atoms": 0.222, "formation_energy_eV_per_atom": -1.838, "structure_is_from": "the Materials Project"}, {"formula": "Cu", "share_of_atoms": 0.056}], "energy_above_that_mixture_meV_per_atom": 1}, "notes_on_the_results": {"notes": ["Through its 6 As, Na shares faces with 2 La, edges with 6 Na and 6 Cu, and corners with 12 La and 6 Cu. Through its 6 As, La shares faces with 2 Na, edges with 6 La and 6 Cu, and corners with 12 Na and 6 Cu. Through its 3 As, Cu shares edges with 3 Na and 3 La, and corners with 3 Na, 3 La and 6 Cu (Cu–As–Cu 120°).", "The formation energy is relative to bcc Na, double hcp La, fcc Cu and black As (not its usual form).", "The relaxed crystal is itself among the listed phases, one from Alexandria.", "No lower state came from starting with parallel spins.", "It has no gap, as the valence and conduction bands overlap, by at least 0.40 eV."]}, "run_times": {"relaxation_and_ground_state": ["The learned potential PET-MAD, first guess at the structure, which DFT may not use (6 atoms): 23 s on 4 vCPUs (AMD EPYC).", "r²SCAN single point, 5 runs (6 atoms): from 9 s (375 k-points, light settings) to 18 s (882 k-points) on 4 vCPUs (Intel Xeon), summing to 65 s.", "r²SCAN relaxation (6 atoms, 375 k-points, 6 steps): 22 s on 4 vCPUs (Intel Xeon).", "r²SCAN single point with band energies, 3 runs (6 atoms, 450 k-points): from 14 s (bands at 12 k-points) to 30 s (bands at 212 k-points) on 4 vCPUs (Intel Xeon), summing to 65 s.", "r²SCAN single point with band energies (6 atoms, 450 k-points, bands at 717 k-points): 24 s on 16 vCPUs (Intel Xeon).", "Together these used 18 vCPU-minutes."]}}